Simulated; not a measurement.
{"material": "amorphous Hf₀.₉P₀.₁O₂.₀₅ on monolayer MoS₂", "family": "amorphous insulators on monolayer channels", "design": {"channel": "MoS2", "host": "Hf", "guest": "P", "share": 0.1, "nitrogen": 0}, "what": "one periodic stack of amorphous Hf₀.₉P₀.₁O₂.₀₅ and monolayer MoS₂, with two interfaces", "formula": "Hf33Mo12H8O80P4S24", "method": "A stack is periodic, with one perfect trigonal prismatic sheet of 12 formula units between the two faces of a film of the insulator. The film was melted and quenched alone by the learned potential PET-MAD, with every mass set to 25 u, and four hydrogens on each face, which extra anions balance (two H₂O in an oxide). Restraints kept it within 21 Å, the anions apart, and each hydrogen on an anion near its face. That potential, with D3's dispersion, laid the sheet on the film and set the stack's height. Then r²SCAN+rVV10 relaxed its atoms for up to about eight steps at Γ, and r²SCAN at one other k-point lined up the sheet and the film's middle by the potentials at their atoms. The insulator's edges are medians over 6 cells of the glass alone, which PET-MAD quenched and r²SCAN relaxed. They are from PBE0 with 1/ε∞ of exact exchange, in one snapshot of PET-MAD's zero-point and 300 K vibrations. The sheet is cut from the 2H crystal, as r²SCAN+rVV10 relaxes that. Its edges are the free sheet's in HSE06, each moved as spin–orbit coupling moves r²SCAN's. The code is our DFT code, but for the crystal, the spin–orbit shifts and the glass's ε∞, which are VASP's.", "check_against_measurements": {"summary": "This method failed its check, against 20 barriers for holes by photoemission on MoS₂ and WS₂ of one or more layers. A change of insulator was 1.31 eV off (root mean square), where 0.5 was allowed and predicting no change gives 1.28. The values were 1.0 eV off, and the worst, one each of TiO₂ and ZnO, 2.5 eV. Three changes of channel on silica were 0.95 eV off, against 0.57. Six conduction edges by internal photoemission were from 0.4 eV too low to 1.4 eV too high. These figures are from before hydrogen was tethered to the anions in the melt. The channel's gap, which the barrier for electrons subtracts, is unchecked, as are the density, the permittivity and the bonds.", "properties": {}}, "caveats": ["The barriers rest on the dipoles of the film's faces, which the potential and the assumed amount of hydrogen set, and the standard errors leave that out. The potential feels no long-range field, and nothing keeps a film unpolarised. So a stack's barriers are for the film's middle, between faces whose own can differ by 2 eV. An insulator that is grown on a sheet may meet it quite differently, and its screening of the sheet's gap isn't included.", "A stack has a gap if r²SCAN gives it over 0.3 eV at its one k-point. The others are averaged in, and the mean is unsound if they are the majority.", "By our own rule, a cell is partly crystallised if its cations' strongest Bragg peak is over half a perfect crystal's. Glassy ones have 0.15 to 0.4 of it, and some lie between.", "The hybrid's gaps of these glasses can miss those of real films by about 2 eV either way. Silica's is 9.9 eV against a measured 8.9 (Afanas'ev and Stesmans, 2000).", "The quick quench leaves defects in some films, such as molecules of water, or silicon with under four anions."], "against_photoemission": "This very pair wasn't compared. In the check's HfO₂ on multilayer MoS₂, the barrier for holes is 0.19 eV above the median of 2 series of measurements (whose values span 0.2 eV). This design may miss by another amount.", "this_stack": {"electron_barrier_ev": 2.406, "hole_barrier_ev": 1.903, "r2scan_gap_at_one_k_point_ev": 2.096}, "mean_of_all_stacks": {"electron_barrier_ev": 2.424, "hole_barrier_ev": 1.885, "percent_with_a_gap": 100.0}, "partly_crystallised": false, "strongest_bragg_peak_of_the_cations": 0.217, "closest_pair_across_without_hydrogen": {"atoms": "S–O", "angstrom": 2.73}, "hydrogens_on_no_anion": 0, "oxygens_with_two_or_more_hydrogens": 1, "quench_ps": 13.8, "structure_from_learned_potential": {"lattice_angstrom": [[11.0, 0.0, 0.0], [-5.5, 9.526, 0.0], [0.0, 0.0, 25.096]], "sites_fractional": [["Mo", 0.1653, 0.6729, 0.0585], ["S", 0.8314, 0.3395, 0.9978], ["S", 0.8318, 0.3392, 0.1209], ["Mo", 0.3323, 0.0058, 0.0581], ["S", 0.9984, 0.6719, 0.9965], ["S", 0.9998, 0.6739, 0.1205], ["Mo", 0.1649, 0.1726, 0.0584], ["S", 0.8316, 0.8405, 0.9968], ["S", 0.8309, 0.8384, 0.1195], ["Mo", 0.3318, 0.5071, 0.0588], ["S", 0.9977, 0.1737, 0.997], ["S", 0.9989, 0.1737, 0.1205], ["Mo", 0.4985, 0.8402, 0.0587], ["S", 0.165, 0.5061, 0.9969], ["S", 0.1652, 0.5071, 0.1208], ["Mo", 0.5001, 0.3395, 0.0589], ["S", 0.1654, 0.0065, 0.9962], ["S", 0.1666, 0.0063, 0.1198], ["Mo", 0.6647, 0.6719, 0.0583], ["S", 0.3336, 0.3407, 0.9978], ["S", 0.3318, 0.3397, 0.1205], ["Mo", 0.8311, 0.007, 0.0587], ["S", 0.4984, 0.674, 0.9968], ["S", 0.4987, 0.6736, 0.1205], ["Mo", 0.6649, 0.1721, 0.0589], ["S", 0.3322, 0.8391, 0.9965], ["S", 0.3316, 0.84, 0.1203], ["Mo", 0.8329, 0.5064, 0.0593], ["S", 0.4994, 0.1732, 0.9967], ["S", 0.4979, 0.1719, 0.1206], ["Mo", 0.9993, 0.8393, 0.0582], ["S", 0.6675, 0.5059, 0.9972], ["S", 0.6658, 0.5066, 0.1208], ["Mo", 0.9986, 0.34, 0.059], ["S", 0.6648, 0.0061, 0.9966], ["S", 0.6649, 0.0063, 0.1208], ["O", 0.0736, 0.1636, 0.7956], ["O", 0.5213, 0.3501, 0.3262], ["Hf", 0.0267, 0.4938, 0.5648], ["O", 0.9026, 0.0779, 0.6552], ["O", 0.085, 0.6555, 0.5091], ["Hf", 0.6539, 0.6288, 0.8431], ["O", 0.9677, 0.8911, 0.3138], ["Hf", 0.6006, 0.6983, 0.4719], ["O", 0.0121, 0.8957, 0.4733], ["O", 0.7035, 0.296, 0.7524], ["O", 0.0021, 0.3995, 0.3685], ["Hf", 0.8719, 0.9323, 0.8134], ["O", 0.9535, 0.1102, 0.2934], ["O", 0.7842, 0.088, 0.5088], ["O", 0.9577, 0.0306, 0.5536], ["Hf", 0.476, 0.746, 0.7784], ["O", 0.0185, 0.6997, 0.4036], ["O", 0.1895, 0.4423, 0.8661], ["Hf", 0.0033, 0.2081, 0.7236], ["O", 0.2225, 0.3148, 0.3627], ["O", 0.0564, 0.9122, 0.8013], ["O", 0.6088, 0.7773, 0.7027], ["O", 0.2675, 0.0371, 0.3879], ["Hf", 0.9212, 0.0346, 0.4717], ["O", 0.7334, 0.688, 0.5285], ["O", 0.3747, 0.283, 0.8069], ["O", 0.3021, 0.7377, 0.8031], ["O", 0.4058, 0.1826, 0.7191], ["O", 0.9939, 0.5992, 0.7426], ["O", 0.3401, 0.4897, 0.6304], ["O", 0.5299, 0.5616, 0.4101], ["O", 0.5725, 0.149, 0.408], ["O", 0.5505, 0.7221, 0.5684], ["Hf", 0.2162, 0.1026, 0.7695], ["Hf", 0.3697, 0.704, 0.6168], ["O", 0.6047, 0.1304, 0.6696], ["O", 0.0224, 0.0612, 0.3998], ["O", 0.1032, 0.0736, 0.7021], ["Hf", 0.0038, 0.2206, 0.3627], ["Hf", 0.4137, 0.0022, 0.7155], ["Hf", 0.9519, 0.8343, 0.3939], ["O", 0.5447, 0.953, 0.753], ["Hf", 0.7211, 0.673, 0.6929], ["O", 0.174, 0.2193, 0.8947], ["O", 0.903, 0.5202, 0.6195], ["O", 0.2855, 0.8846, 0.4672], ["O", 0.4439, 0.8845, 0.6559], ["O", 0.6913, 0.4676, 0.8184], ["P", 0.0232, 0.022, 0.2791], ["O", 0.6763, 0.9845, 0.6072], ["O", 0.3492, 0.6189, 0.7078], ["O", 0.2775, 0.0739, 0.5241], ["O", 0.77, 0.646, 0.3642], ["O", 0.6465, 0.8146, 0.8283], ["O", 0.8436, 0.7749, 0.8753], ["O", 0.5197, 0.5096, 0.9007], ["O", 0.1659, 0.6379, 0.6263], ["O", 0.9327, 0.7912, 0.6829], ["Hf", 0.151, 0.7811, 0.7886], ["Hf", 0.8688, 0.1459, 0.5829], ["O", 0.775, 0.4151, 0.4234], ["O", 0.9145, 0.3055, 0.6825], ["O", 0.5061, 0.8029, 0.4597], ["O", 0.4135, 0.3172, 0.5594], ["P", 0.6726, 0.6958, 0.5828], ["Hf", 0.3082, 0.4258, 0.4326], ["O", 0.4166, 0.5149, 0.5003], ["O", 0.9246, 0.388, 0.494], ["Hf", 0.6797, 0.9785, 0.69], ["O", 0.7061, 0.4799, 0.6975], ["P", 0.3249, 0.1653, 0.5764], ["Hf", 0.0395, 0.6905, 0.6675], ["Hf", 0.0059, 0.9698, 0.6327], ["O", 0.7532, 0.2509, 0.5883], ["Hf", 0.3222, 0.1988, 0.3434], ["Hf", 0.1258, 0.8555, 0.5195], ["O", 0.7837, 0.8456, 0.4356], ["O", 0.9688, 0.3245, 0.7841], ["O", 0.3139, 0.9883, 0.7885], ["O", 0.7844, 0.8154, 0.618], ["Hf", 0.0123, 0.2584, 0.8552], ["Hf", 0.3437, 0.403, 0.8617], ["O", 0.3906, 0.8479, 0.558], ["O", 0.8709, 0.3403, 0.8703], ["O", 0.2155, 0.3535, 0.7129], ["O", 0.8261, 0.0257, 0.7499], ["Hf", 0.2622, 0.384, 0.5542], ["O", 0.4276, 0.0844, 0.3019], ["P", 0.3454, 0.4811, 0.6926], ["O", 0.6252, 0.5689, 0.6178], ["O", 0.8841, 0.0561, 0.8709], ["Hf", 0.618, 0.4375, 0.3911], ["O", 0.0828, 0.8487, 0.5974], ["Hf", 0.3187, 0.7271, 0.4884], ["O", 0.2083, 0.8396, 0.7078], ["Hf", 0.5546, 0.3604, 0.7552], ["O", 0.4205, 0.2939, 0.4254], ["O", 0.9911, 0.9771, 0.2195], ["O", 0.1823, 0.1146, 0.2814], ["O", 0.7606, 0.7116, 0.7702], ["O", 0.1959, 0.1599, 0.6025], ["O", 0.4787, 0.48, 0.7098], ["O", 0.169, 0.2858, 0.4842], ["Hf", 0.4023, 0.0965, 0.4499], ["Hf", 0.5439, 0.0501, 0.5867], ["Hf", 0.0022, 0.52, 0.427], ["O", 0.5561, 0.1318, 0.5103], ["O", 0.3951, 0.1055, 0.6116], ["O", 0.4564, 0.5601, 0.8062], ["Hf", 0.7635, 0.3377, 0.6649], ["O", 0.851, 0.1483, 0.4172], ["Hf", 0.736, 0.2155, 0.4612], ["O", 0.2494, 0.5693, 0.5478], ["O", 0.2191, 0.5568, 0.436], ["O", 0.0106, 0.63, 0.845], ["Hf", 0.8675, 0.4369, 0.7973], ["O", 0.0587, 0.3307, 0.5811], ["H", 0.4976, 0.1483, 0.2772], ["H", 0.8967, 0.9044, 0.2107], ["H", 0.7114, 0.6772, 0.3475], ["H", 0.4814, 0.0802, 0.3321], ["H", 0.0521, 0.6066, 0.8743], ["H", 0.9163, 0.7497, 0.8741], ["H", 0.8331, 0.347, 0.9042], ["H", 0.1535, 0.1247, 0.9008]]}, "structure_after_r2scan": {"lattice_angstrom": [[11.0, 0.0, 0.0], [-5.5, 9.526, 0.0], [0.0, 0.0, 25.096]], "sites_fractional": [["Mo", 0.1612, 0.7218, 0.0562], ["S", 0.8275, 0.3895, 0.9943], ["S", 0.8278, 0.3869, 0.1182], ["Mo", 0.3281, 0.0547, 0.0558], ["S", 0.9942, 0.7213, 0.9941], ["S", 0.9955, 0.7227, 0.1189], ["Mo", 0.1606, 0.221, 0.0553], ["S", 0.8275, 0.8877, 0.9932], ["S", 0.8253, 0.888, 0.117], ["Mo", 0.3275, 0.555, 0.0554], ["S", 0.9947, 0.2226, 0.9926], ["S", 0.9941, 0.2209, 0.1174], ["Mo", 0.4945, 0.8879, 0.0551], ["S", 0.1607, 0.5559, 0.9933], ["S", 0.1613, 0.5546, 0.118], ["Mo", 0.4952, 0.3886, 0.0559], ["S", 0.1602, 0.0523, 0.9942], ["S", 0.1618, 0.0554, 0.1178], ["Mo", 0.6604, 0.7208, 0.0555], ["S", 0.3279, 0.388, 0.994], ["S", 0.3271, 0.3879, 0.1177], ["Mo", 0.8273, 0.0553, 0.0548], ["S", 0.4943, 0.7207, 0.9927], ["S", 0.4938, 0.7214, 0.1175], ["Mo", 0.6604, 0.221, 0.0556], ["S", 0.327, 0.8878, 0.9933], ["S", 0.3291, 0.8887, 0.118], ["Mo", 0.8287, 0.5558, 0.0571], ["S", 0.4941, 0.222, 0.9932], ["S", 0.4944, 0.2214, 0.1181], ["Mo", 0.9939, 0.8877, 0.0562], ["S", 0.6643, 0.5552, 0.9948], ["S", 0.6607, 0.5553, 0.1186], ["Mo", 0.9949, 0.3884, 0.0557], ["S", 0.6606, 0.0551, 0.9927], ["S", 0.6609, 0.0544, 0.1174], ["O", 0.079, 0.1522, 0.7962], ["O", 0.5167, 0.331, 0.3304], ["Hf", 0.0388, 0.4849, 0.5664], ["O", 0.9055, 0.0532, 0.6573], ["O", 0.0912, 0.6436, 0.5097], ["Hf", 0.6573, 0.6152, 0.8432], ["O", 0.9426, 0.8682, 0.3167], ["Hf", 0.6023, 0.6783, 0.4728], ["O", 0.0169, 0.8883, 0.4746], ["O", 0.7075, 0.2829, 0.7516], ["O", 0.9998, 0.3882, 0.371], ["Hf", 0.8754, 0.9193, 0.8154], ["O", 0.9315, 0.0901, 0.297], ["O", 0.7947, 0.0817, 0.513], ["O", 0.9644, 0.0218, 0.5567], ["Hf", 0.4796, 0.7332, 0.7791], ["O", 0.0258, 0.696, 0.4062], ["O", 0.1912, 0.4307, 0.8678], ["Hf", 0.0072, 0.1905, 0.7241], ["O", 0.2171, 0.3034, 0.3645], ["O", 0.0604, 0.8995, 0.8031], ["O", 0.6154, 0.7672, 0.7021], ["O", 0.2928, 0.023, 0.3827], ["Hf", 0.9307, 0.0299, 0.4749], ["O", 0.7337, 0.659, 0.5283], ["O", 0.3782, 0.2701, 0.8077], ["O", 0.3051, 0.7234, 0.8034], ["O", 0.4087, 0.1682, 0.7202], ["O", 0.9985, 0.5842, 0.7426], ["O", 0.3461, 0.4769, 0.6311], ["O", 0.527, 0.5357, 0.4133], ["O", 0.5898, 0.1878, 0.4129], ["O", 0.5595, 0.7093, 0.5665], ["Hf", 0.2211, 0.0894, 0.7707], ["Hf", 0.3779, 0.6915, 0.6176], ["O", 0.603, 0.1151, 0.67], ["O", 0.0235, 0.0485, 0.4002], ["O", 0.1102, 0.0604, 0.7029], ["Hf", 0.9994, 0.2088, 0.3647], ["Hf", 0.4164, 0.9876, 0.7164], ["Hf", 0.9412, 0.8155, 0.3967], ["O", 0.5478, 0.9391, 0.7541], ["Hf", 0.7259, 0.6608, 0.6931], ["O", 0.1772, 0.2058, 0.8943], ["O", 0.911, 0.5021, 0.6219], ["O", 0.2921, 0.8731, 0.4678], ["O", 0.4449, 0.8698, 0.6569], ["O", 0.6951, 0.4544, 0.8181], ["P", 0.0018, 0.0018, 0.2833], ["O", 0.6805, 0.9711, 0.6097], ["O", 0.3549, 0.6064, 0.7088], ["O", 0.2801, 0.0615, 0.5235], ["O", 0.7655, 0.6171, 0.3712], ["O", 0.6511, 0.8013, 0.8289], ["O", 0.8457, 0.76, 0.8771], ["O", 0.5227, 0.4942, 0.9002], ["O", 0.1755, 0.6298, 0.6275], ["O", 0.9374, 0.7772, 0.6833], ["Hf", 0.1547, 0.7682, 0.7895], ["Hf", 0.8736, 0.1353, 0.5878], ["O", 0.7909, 0.4198, 0.4334], ["O", 0.8987, 0.265, 0.6797], ["O", 0.5091, 0.7841, 0.4591], ["O", 0.4201, 0.3037, 0.5584], ["P", 0.6774, 0.6769, 0.5821], ["Hf", 0.3067, 0.4107, 0.4341], ["O", 0.4144, 0.4969, 0.5022], ["O", 0.9391, 0.3771, 0.4971], ["Hf", 0.6853, 0.9696, 0.6921], ["O", 0.7091, 0.4666, 0.6978], ["P", 0.3303, 0.1527, 0.5759], ["Hf", 0.0449, 0.6771, 0.6684], ["Hf", 0.0128, 0.9556, 0.6328], ["O", 0.7484, 0.2343, 0.587], ["Hf", 0.3165, 0.1858, 0.3447], ["Hf", 0.1293, 0.8421, 0.5188], ["O", 0.7854, 0.8342, 0.44], ["O", 0.9718, 0.311, 0.7829], ["O", 0.3178, 0.9738, 0.7899], ["O", 0.7923, 0.7973, 0.6156], ["Hf", 0.0157, 0.2474, 0.8554], ["Hf", 0.346, 0.3909, 0.862], ["O", 0.3973, 0.8321, 0.5585], ["O", 0.8732, 0.3271, 0.8699], ["O", 0.2178, 0.3412, 0.7129], ["O", 0.8306, 0.0124, 0.7522], ["Hf", 0.2638, 0.3675, 0.5556], ["O", 0.4031, 0.0855, 0.2835], ["P", 0.3497, 0.468, 0.6934], ["O", 0.6245, 0.5526, 0.619], ["O", 0.8894, 0.0452, 0.8722], ["Hf", 0.6127, 0.4017, 0.3977], ["O", 0.0897, 0.835, 0.5969], ["Hf", 0.3245, 0.7148, 0.4888], ["O", 0.2106, 0.8277, 0.7089], ["Hf", 0.5575, 0.3463, 0.7557], ["O", 0.4031, 0.2703, 0.4282], ["O", 0.9752, 0.9606, 0.223], ["O", 0.1599, 0.0924, 0.2879], ["O", 0.7637, 0.6977, 0.7703], ["O", 0.2032, 0.1496, 0.6027], ["O", 0.4818, 0.4657, 0.7112], ["O", 0.1636, 0.2674, 0.4861], ["Hf", 0.4055, 0.0857, 0.4507], ["Hf", 0.5464, 0.0334, 0.5872], ["Hf", 0.0078, 0.5147, 0.4292], ["O", 0.5571, 0.1082, 0.5095], ["O", 0.3986, 0.0909, 0.6107], ["O", 0.4591, 0.5473, 0.8068], ["Hf", 0.7614, 0.3213, 0.6643], ["O", 0.8516, 0.139, 0.421], ["Hf", 0.7487, 0.2151, 0.4675], ["O", 0.2545, 0.5556, 0.549], ["O", 0.2225, 0.5444, 0.4372], ["O", 0.0131, 0.6162, 0.8456], ["Hf", 0.8709, 0.4237, 0.7968], ["O", 0.0644, 0.3197, 0.5852], ["H", 0.5014, 0.1543, 0.2798], ["H", 0.8793, 0.9157, 0.2106], ["H", 0.7032, 0.6399, 0.3519], ["H", 0.4002, 0.0126, 0.3061], ["H", 0.0564, 0.5899, 0.8736], ["H", 0.9184, 0.7345, 0.8756], ["H", 0.8377, 0.3401, 0.9033], ["H", 0.1541, 0.1094, 0.8965]]}, "definitions": "The barrier for holes is the channel's valence edge less the insulator's, and that for electrons is the insulator's conduction edge less the channel's. By our own rule, the glass's valence edge passes over one filled level for every 20 anions, which in oxides usually puts it 0.2 to 0.7 eV under the highest, and with nitrogen can put it further. Its conduction edge passes over up to as many empty levels that are spread over fewer than ten atoms.", "run_times": ["r²SCAN and HSE06 on the channel in our DFT code, 2 runs (3 to 12 atoms): 8 to 30 s each on 16 vCPUs (AMD EPYC, Intel Xeon).", "melt, quench and vibrations of the glass with PET-MAD, 6 runs (110 atoms): 2,249 to 2,726 s each on 4 vCPUs (AMD EPYC).", "r²SCAN relaxation of the glass in our DFT code, 6 runs (110 atoms): 255 to 842 s each on 16 vCPUs (AMD EPYC).", "levels of the glass in our DFT code, once with HSE06 and twice with dielectric-dependent PBE0, 6 runs (110 atoms): 584 to 987 s each on 16 vCPUs (AMD EPYC, Intel Xeon).", "melt and quench of the film with PET-MAD, 16 runs (125 atoms): 1,835 to 2,173 s each on 4 vCPUs (AMD EPYC).", "relaxation of the sheet on the film with PET-MAD and D3, 16 runs (161 atoms): 470 to 1,150 s each on 4 vCPUs (AMD EPYC).", "r²SCAN+rVV10 relaxation of the stack in our DFT code, 16 runs (161 atoms): 101 to 200 s each on 16 vCPUs (AMD EPYC, Intel Xeon)."]}